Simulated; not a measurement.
{"formula": "Sr2Ag3In", "space_group": "Cm", "property": "optical response and colour of a metal", "method": {"name": "r²SCAN", "program": "dft", "known_error": "In our tests on 21 metals, its reflectance near 633 nm missed the measured one by 4 percentage points in the median, but by 19 to 28 in copper, TiN and AuAl₂, and in an earlier test by 38 in VN."}, "notes": ["The spectrum is that of independent particles, without local fields or spin–orbit coupling. The free electrons' damping isn't calculated, but taken as 0.1 eV. The transitions between bands are smeared by 0.1 eV, and their lifetimes, which would smooth peaks and dips, are left out.", "A reflectance is a flat surface's at normal incidence, and the colour is that of its mirror reflection in daylight. They and ε are means over polarisations. The film is free-standing and has that mean ε, and the sunlight is AM1.5G. The sphere is far smaller than the wavelength, and a value for a range is a mean over photon energy.", "r²SCAN puts the filled d bands of Ag too high, so any transitions from them begin too low, in a true metal by some tenths of an eV.", "The lowest plasmon is taken as the first energy at which ε₁ rises through zero with an ε₂ under 2, or under 5 if that zero is sharp. The strongest peak of energy loss can lie far higher. Over 8 eV ε₁ often grazes zero, so the plasmon can be many eV wide, and another zero could have counted. Its energy hasn't been tested against measurement."], "values": {"unscreened_plasma_energy_of_free_electrons_eV": 3.32, "least_unscreened_plasma_energy_over_polarisations_eV": 2.67, "polarisation_of_plasmon_and_onset": "in the direction in which the crystal conducts best", "lowest_plasmon_eV": 8.34, "interband_onset_eV": null, "reflectance_percent": {"450 nm": 59, "550 nm": 66, "633 nm": 62, "650 nm": 62}, "permittivity_at_633_nm": {"ε1": -8.0, "ε2": 15}, "interband_ε2": {"0.5 eV": 86, "0.75 eV": 62, "1 eV": 35, "1.25 eV": 24, "1.5 eV": 21, "2 eV": 15, "3 eV": 5.2, "5 eV": 4.0}, "plasmonic_quality_−ε1/ε2_at_633_nm": 0.53, "colour_CIELAB": {"L*": 84, "a*": -3, "b*": 4, "C*": 5}, "sunlight_absorbed_by_an_opaque_piece_percent": 34, "daylight_through_a_10_nm_film_percent": 34, "width_of_hyperbolic_range_eV": 0.0, "absorption_of_a_small_sphere_in_water_um2_per_um3": {"400 to 700 nm": 30, "700 to 1350 nm": 5.6}, "mean_interband_ε2_from_800_to_2500_nm": 43}, "structure": {"cell": {"a": 11.145, "b": 4.909, "c": 7.876, "beta": 132.22}, "sites": [["Sr", "2a", 0, 0, 0], ["Sr", "2a", 0.1024, 0, 0.6024], ["Ag", "2a", 0.3858, 0, 0.1923], ["Ag", "2a", 0.3897, 0, 0.5801], ["Ag", "2a", 0.7098, 0, 0.0204], ["In", "2a", 0.7206, 0, 0.4049]], "relaxed_in": "r²SCAN", "starting_structure": "a calculated one from the Alexandria database"}, "ground_state": {"method": "r²SCAN", "program": "dft", "energy_above_hull_meV_per_atom": 30, "magnetic_order": "none"}, "notes_on_the_results": {"notes": ["The free electrons' plasma energy is 3.32 eV (4.2 along b, 3.0 at 7° from c and 2.7 nearly perpendicular to the bc plane). The plasmon is given for light polarised in the direction in which the crystal conducts best. That polarisation's ε₁ first rises through zero at 4.43 eV, but with an ε₂ of 3.5 that is too damped to count as a plasmon. With such a loss a zero counts only if its width is under a fifth of its energy, and this one's width is 1.88 eV. The lowest zero that is sharp, or has little loss, is the plasmon at 8.34 eV.", "Up to 8 eV, the mean ε₂ of the transitions between bands has local peaks of 87 at 0.5 eV and 4.0 at 5.0 eV. For light polarised in the direction in which the crystal conducts best, the ε₂ of the transitions between bands is already over 1 at 0.3 eV, the lowest energy that is looked at, so no onset is given. A clear window, in which it stays under 1 just above the plasmon, is looked for only where the plasmon lies under 5 eV.", "At 633 nm, depending on the polarisation, the reflectance runs from 59 to 67%, a contrast of 8 points.", "Between 0.5 and 5 eV, a small sphere of it in water absorbs with its most prominent peak at 3.74 eV, where its cross-section for each volume is 108 μm² per μm³ and ε is −2.8 + 2.8i for the polarisation that absorbs most. The sphere's plasmon needs ε₁ near −3.5 and a small ε₂.", "From 4.33 eV to 5.03 eV, ε₁ is negative for one polarisation and positive for another, and that is the widest of several such stretches. But to count as hyperbolic it has to be larger in size than ε₂ in both, and no such range is 0.05 eV wide. Within that stretch it comes nearest at 4.42 eV, where ε is −0.33 + 3.0i nearly perpendicular to the bc plane and 0.35 + 3.2i at 7° from c."]}, "run_times": {"this_property": ["r²SCAN single point with independent-particle optics (6 atoms, 384 k-points, 96-point k-mesh for the optics, 101 bands, k·p interpolation between the k-points): 1.9 min on 4 vCPUs (AMD EPYC)."]}}